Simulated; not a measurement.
{"formula": "C16H16HgN2O8S2", "space_group": "P-1", "property": "band gap", "method": {"name": "HSE06, without phonons or spin–orbit coupling, but for the values that name the coupling", "program": "dft", "known_error": ""}, "notes": ["HSE06's band edges were sought on its k-mesh, at points where the ground state's bands lie at or near their edges, and where its own levels pointed to a narrower gap. So a place that symmetry doesn't fix is usually taken from those bands, and is only rough.", "The change that spin–orbit coupling makes to the gap is from HSE06 made self-consistent with it.", "Coordinates of k are in the reciprocal axes of the conventional cell."], "values": {"band_gap_eV": 3.71, "gap_type": "indirect", "valence_top_at": "zone-boundary point k = (0, 0.5, 0)", "conduction_bottom_at": "near k = (0.02, −0.27, 0.18)", "least_direct_gap_eV": 3.76, "least_direct_gap_at": "near k = (0, 0.33, 0)", "band_gap_with_spin_orbit_eV": 3.69, "least_direct_gap_with_spin_orbit_eV": 3.75}, "structure": {"cell": {"a": 7.587, "b": 8.183, "c": 7.906, "alpha": 78.08, "beta": 70.83, "gamma": 85.08}, "sites": [["N", "2i", 0.0692, 0.8266, 0.6736], ["H", "2i", 0.0467, 0.4018, 0.8422], ["H", "2i", 0.0638, 0.3186, 0.6435], ["H", "2i", 0.0961, 0.5152, 0.2972], ["H", "2i", 0.2199, 0.4579, 0.0265], ["H", "2i", 0.2983, 0.1864, 0.4573], ["H", "2i", 0.3203, 0.4893, 0.4677], ["H", "2i", 0.394, 0.9561, 0.3412], ["H", "2i", 0.4323, 0.3401, 0.7754], ["Hg", "1a", 0, 0, 0], ["C", "2i", 0.0284, 0.627, 0.2437], ["C", "2i", 0.3216, 0.5386, 0.9198], ["C", "2i", 0.335, 0.7052, 0.9267], ["C", "2i", 0.4033, 0.2665, 0.3533], ["C", "2i", 0.4162, 0.4329, 0.3592], ["C", "2i", 0.4448, 0.471, 0.7766], ["C", "2i", 0.4724, 0.8054, 0.7873], ["C", "2i", 0.4878, 0.9843, 0.7735], ["O", "2i", 0.0511, 0.2298, 0.1758], ["O", "2i", 0.121, 0.7444, 0.5501], ["O", "2i", 0.137, 0.9683, 0.6516], ["O", "2i", 0.3785, 0.0676, 0.8764], ["S", "2i", 0.196, 0.7874, 0.1201]], "relaxed_in": "r²SCAN+rVV10", "starting_structure": "a measured one from the Crystallography Open Database"}, "ground_state": {"method": "r²SCAN+rVV10", "program": "dft", "energy_above_hull_meV_per_atom": 429, "band_gap_eV": 2.56, "band_gap_with_spin_orbit_eV": 2.55, "magnetic_order": "none"}, "notes_on_the_results": {"notes": ["At their nearest, the two edges' k-points lie 0.21 Å⁻¹ apart.", "The remaining notes are on the crystal's structure and ground state.", "Its volume ends 6% smaller than in the measured structure from which it began. The calculation leaves out thermal and zero-point expansion."]}, "run_times": {"this_property": ["HSE06 single point with band energies (45 atoms, 3×3×3 k-mesh, bands at 8 k-points): 60 s on 32 vCPUs (Intel Xeon).", "HSE06 single point with band energies (45 atoms, 8 k-points, bands at 4 k-points): 25 s on 16 vCPUs (Intel Xeon).", "HSE06+SOC single point with band energies (45 atoms, 8 k-points, bands at 4 k-points): 2.8 min on 32 vCPUs (Intel Xeon).", "Together these used 2.1 vCPU-hours."]}}